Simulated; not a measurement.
{"formula": "Cs2UBr2Cl4", "space_group": "I4/mmm", "property": "magnetic ground state among collinear orders", "method": {"name": "r²SCAN+U (U = 1 eV on uranium)", "program": "dft", "known_error": "On oxides and halides of Ce and uranium we have tested it on only two measured magnets, which are too few to give its error."}, "notes": ["The moments are spins alone, and a site's is that within a sphere whose radius is about 0.4 of its atom's shortest bond.", "The values with spin–orbit coupling rest on a further run, with no atom moved and the spins started along c. All the others leave it out. A small change in an actinide's spin doesn't show that the coupling matters little.", "The moments on uranium are the spins alone, without the orbital moment, which opposes the spin and is usually as large or larger. The real moments on uranium, and their order, may be quite different, or they may vanish.", "In our tests on UO₂, CeO₂ and CeF₃, the gap in r²SCAN+U was about 1 to 3 eV too narrow (against the measured gaps in Chen and Kaltsoyannis, J. Phys. Chem. C 126, 11426, 2022; Lukens et al., Chemical Science, 2023; and Itoh et al., Journal of Luminescence, 2009).", "With spin–orbit coupling a gap in r²SCAN+U is usually too narrow, so it needn't be nearer the real one than the gap without."], "caution": "Some of these results are doubtful; see the notes after them.", "values": {"magnetic_order": "ferromagnetic", "kind_of_order_is_decided_in_this_method": false, "net_moment_μB_per_formula_unit": 2.0, "magnetisation_T": 0.071, "site_moments_μB": {"U": 1.86}, "with_spin_orbit": {"sizes_of_spin_moments_μB": {"U": 1.73}, "net_spin_moment_μB_per_formula_unit": 1.88}, "without_it_on_the_same_k_points": {"sizes_of_spin_moments_μB": {"U": 1.86}, "net_spin_moment_μB_per_formula_unit": 2.0}, "list_of_orders": [{"order": "parallel spins", "energy_meV_per_magnetic_atom": 0}, {"order": "spins opposed in half of the U–U pairs at 7.68 Å and half at 7.75 Å", "energy_meV_per_magnetic_atom": 0.1}, {"order": "spins opposed in all of the U–U pairs at 7.68 Å and half at 7.75 Å", "energy_meV_per_magnetic_atom": 0.1}, {"order": "spins opposed in none of the U–U pairs at 7.68 Å and all at 7.75 Å", "energy_meV_per_magnetic_atom": 0.1}]}, "structure": {"cell": {"a": 7.679, "c": 11.059}, "sites": [["Cs", "4d", 0, 0.5, 0.25], ["U", "2a", 0, 0, 0], ["Br", "4e", 0, 0, 0.2548], ["Cl", "8h", 0.2408, 0.2408, 0]], "relaxed_in": "r²SCAN+U (U = 1 eV on uranium)", "starting_structure": "a calculated one, made by putting other elements into a structure from the Materials Project or the Crystallography Open Database and relaxing it with the learned potential PET-OMat"}, "ground_state": {"method": "r²SCAN+U", "program": "dft", "energy_above_hull_meV_per_atom": 3}, "notes_on_the_results": {"notes": ["By their coarse meshes of k-points, the list's energies can be several meV off.", "The crystal's relaxation began in space group Fmmm with 9 atoms in the primitive cell, and ended within 0.03 Å of the higher symmetry of space group I4/mmm.", "The magnetic order is undecided, since the lowest states are too close to rank with confidence. One of them has opposed spins and no net moment, and the values are for another. The spins lie 7.7 Å or more apart and hardly couple, so they would be paramagnetic at all but the lowest temperatures.", "This is the lowest state found from five collinear starts. The list's distances and energies, per U, are from rougher runs with fewer k-points, on the structure relaxed from parallel spins. With the two compared states relaxed and with the full k-points, the best other state lies 0.1 meV per U higher. The list leaves out the state without moments, which lies at +1164.", "The electrons with a U may settle in several states, and this is the lowest that a search found in this cell. A run that starts from free atoms' orbitals, with high parallel spins, ends instead in another insulating state. That lies 38 meV per atom above the lowest state that a search of the orbitals finds, with both on a starting guess that a learned potential had relaxed and DFT hadn't."]}}